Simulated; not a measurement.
{"material": "amorphous N₅₀Ta₃₆Si₁₄", "nominal_atomic_percent": {"N": 50.0, "Si": 14.0, "Ta": 36.0}, "how_its_cells_were_made": "The learned potential PET-MAD-S 1.6 cooled 6 melts of about 100 atoms (starting temperature 3600 to 3900 K) at 79 to 86 K/ps, with its pressure corrected to DFT's, to 45% of their starting temperature, and then to 300 K in a few ps. VASP, in r²SCAN at one k-point, without spin, then relaxed each glass's atoms and volume at 0 K. Springs keep nitrogen atoms from pairing while a cell is hot, so a real melt might lose that nitrogen as gas. So fast a quench leaves more disorder than a real glass has, and the composition may really crystallise or unmix. A quench can leave far fewer Si–N bonds than a sputtered film has.", "cell": "Number 4 of 6. One cell's values scatter about the glass's.", "atoms_in_the_cell": {"N": 50, "Si": 14, "Ta": 36}, "structure": {"method": "A learned potential's quench, relaxed in r²SCAN by VASP.", "cubic_cell_side_angstrom": 10.889, "positions_angstrom": {"N": [[2.63, 9.9, 0.66], [3.01, 0.5, 8.44], [5.53, 9.13, 4.91], [7.94, 0.48, 2.24], [6.43, 5.99, 1.66], [0.93, 5.73, 7.49], [2.08, 9.95, 5.76], [8.29, 8.67, 4.17], [6.05, 9.36, 1.94], [7.32, 3.63, 3.77], [10.74, 10.14, 3.33], [1.02, 8.34, 2.15], [7.8, 10.37, 6.65], [5.0, 4.91, 3.75], [8.94, 6.45, 5.78], [0.11, 8.5, 7.43], [4.62, 2.42, 2.81], [8.27, 9.73, 10.78], [4.55, 6.5, 6.77], [9.77, 4.6, 9.38], [8.8, 4.7, 0.82], [3.27, 1.63, 5.23], [4.73, 3.0, 8.87], [1.92, 4.71, 5.01], [8.98, 7.05, 1.83], [7.89, 2.19, 6.35], [0.65, 0.79, 10.76], [1.33, 3.22, 10.09], [7.05, 0.66, 9.35], [3.88, 7.35, 1.46], [6.93, 2.43, 0.89], [5.33, 0.74, 7.0], [4.21, 9.22, 7.27], [2.92, 7.32, 4.43], [3.46, 10.28, 3.45], [2.12, 8.25, 9.32], [6.22, 0.84, 4.55], [4.77, 0.31, 10.74], [0.81, 6.41, 10.8], [9.57, 2.29, 0.4], [9.96, 2.12, 8.42], [10.05, 4.9, 3.64], [10.8, 1.46, 5.45], [4.32, 4.18, 0.64], [1.91, 2.86, 7.51], [10.26, 3.91, 6.2], [7.93, 7.89, 7.47], [4.8, 3.76, 6.25], [0.06, 7.67, 4.76], [3.69, 5.54, 9.23]], "Si": [[9.94, 0.38, 4.32], [6.83, 0.81, 6.16], [8.82, 3.61, 10.43], [8.52, 2.11, 1.91], [5.87, 6.35, 3.29], [0.5, 2.42, 0.53], [7.6, 7.06, 4.77], [5.95, 8.09, 9.46], [9.92, 8.97, 10.67], [10.53, 9.94, 8.3], [0.69, 2.25, 2.8], [7.15, 5.89, 9.61], [3.23, 0.63, 0.6], [7.84, 6.06, 7.18]], "Ta": [[3.69, 5.68, 5.07], [5.38, 4.88, 7.84], [9.75, 6.29, 10.86], [5.97, 8.09, 6.64], [3.06, 1.35, 3.23], [4.61, 9.14, 0.45], [5.01, 10.57, 8.74], [2.06, 7.83, 0.49], [1.48, 2.8, 5.42], [3.27, 3.82, 9.99], [2.18, 9.67, 7.68], [6.51, 2.53, 9.73], [9.44, 2.98, 4.42], [3.78, 2.17, 7.13], [9.49, 0.79, 6.88], [4.07, 10.49, 5.53], [0.61, 7.11, 8.73], [0.29, 3.98, 8.05], [1.79, 8.92, 4.08], [8.31, 3.56, 7.85], [7.39, 7.83, 0.58], [9.29, 8.75, 6.18], [4.35, 8.37, 3.32], [0.65, 10.28, 1.41], [6.81, 0.07, 0.61], [1.07, 1.19, 8.81], [10.05, 8.19, 3.08], [5.66, 2.89, 4.52], [5.78, 3.81, 1.96], [10.88, 5.59, 5.21], [7.81, 9.6, 8.67], [6.99, 10.13, 3.54], [8.36, 5.1, 2.62], [9.44, 0.6, 9.98], [4.88, 6.18, 0.08], [3.85, 7.49, 8.52]]}}, "density": {"method": "The volume that VASP's r²SCAN gave after the learned potential's quench.", "known_error": "Against 31 measured amorphous metals it was 3% high on average, and its root-mean-square error in a change was 9%.", "g_per_cm3": 9.79}, "resistivity": {"method": "Calculated by the Kubo–Greenwood formula, in r²SCAN without spin, by our plane-wave PAW DFT code, at 500 eV on a shifted 3×3×3 mesh. The formula's delta function is broadened to a half-width of 0.1 eV at 1/e of its height. The conductivity is averaged over the axes. The structure is VASP's relaxed one, with no thermal motion, so the temperature enters only by the Fermi function. Spin–orbit coupling, localisation beyond the cell, and a real sample's impurities, voids and surfaces are left out.", "known_error": "Our check covered only alloys that are at least half metal, which this isn't. One paper's six films of Ta, W or Mo, with over half Si and N, came out at 0.4 to 1.1 of their measured values.", "at_300_k_microohm_cm": 618.0, "at_other_broadenings_microohm_cm": {"0.05 eV": 537.0, "0.2 eV": 635.0, "0.4 eV": 526.0}}, "density_of_states": {"method": "Our sums over the same levels, in r²SCAN without spin, by our plane-wave PAW DFT code, each broadened by exp(−x²/s²) with s = 0.15 eV, and counting both spins.", "known_error": "It wasn't checked against measurements. A measured Sommerfeld coefficient is larger than the bare one, by the electrons' coupling to vibrations and spins.", "at_the_fermi_level_per_ev_and_atom": 0.22}, "run_times": ["r²SCAN ground state and Kubo–Greenwood sums in our DFT code (100 atoms): 157 s on 16 vCPUs (AMD EPYC)."]}